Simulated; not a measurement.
{"formula": "BaNiF4", "space_group": "Cmc2_1", "property": "the electronic and static permittivities, Born charges and optical vibrations at Γ", "method": {"name": "the dielectric response, starting from the crystal as relaxed in BLYP", "program": "our DFT code", "run_in": "BLYP", "as_run": ["Our DFT code calculated the response to a field and the vibrations at Γ by perturbation theory in BLYP, for the relaxed crystal, in its magnetic order and averaged over that order's domains."], "by_quantity": ["birefringence: BLYP, of the electrons alone, at long wavelengths; in size", "refractive index: BLYP, of the electrons alone, at long wavelengths"], "in_general": "Perturbation theory gives the electronic permittivity and, except in most magnets, the Born charges. Where it can't take the ground state's functional, another stands in. Harmonic vibrations give the ions' part. Against measurements, r²SCAN's electronic permittivity was typically 5% off (HSE06's 2%), at worst 31% high or 66% low, and the top frequency 3%. Across 120 crystals, r²SCAN's static permittivity was typically 4% off below 20, and 21% above. Our DFT code gives the electrons' response and force constants. A repeat uses VASP. Our own scripts take slopes where runs give only forces or Berry phases, impose symmetry and sum rules, find the modes, and apply Gonze and Lee's formulas."}, "notes": ["Our DFT code calculated the response to a field and the vibrations at Γ by perturbation theory in BLYP, for the relaxed crystal, in its magnetic order and averaged over that order's domains."], "structure": {"cell": {"a": 4.231, "b": 15.007, "c": 5.945}, "sites": [["Ba", "4a", 0, 0.1483, 0], ["Ni", "4a", 0, 0.4143, 0.0429], ["F", "4a", 0, 0.0813, 0.5523], ["F", "4a", 0, 0.3028, 0.2336], ["F", "4a", 0, 0.3382, 0.7677], ["F", "4a", 0, 0.4725, 0.3607]], "relaxed_in": "BLYP", "starting_structure": "a measured one from the Crystallography Open Database"}, "values": {"electronic_permittivity": 2.92, "static_permittivity": 12.8, "refractive_index": 1.71, "birefringence": 0.203, "lowest_optical_vibration_at_Γ_in_cm⁻¹": 43, "highest_vibration_at_Γ_without_the_longitudinal_shift_in_cm⁻¹": 433, "highest_vibration_at_Γ_with_the_longitudinal_shift_in_cm⁻¹": 451}, "notes_on_the_results": {"notes": ["Electronic permittivity ε∞, with the ions held: 3.32 along a, 2.62 along b and 2.83 along c, with a mean of 2.92. Well below the gap and above the vibrations, the mean gives a refractive index of 1.710, and the birefringence is 0.203.", "Born charges in e, as means over directions: Ba +2.66 (principal values +2.33, +2.83 and +2.83), Ni +2.13, F1 −1.20 (principal values −1.95, −0.97 and −0.67), F2 −1.26 (principal values −1.53, −1.19 and −1.07), F3 −1.24 (principal values −1.59, −1.18 and −0.93), F4 −1.10 (principal values −1.57, −0.87 and −0.86). For a shift and a field along c they are +2.71, +2.20, −0.94, −1.19, −1.48 and −1.30.", "Static permittivity, with the ions free and the cell held: 9.97 along a, 19.3 along b and 9.30 along c, with a mean of 12.8. Of the 9.92 that the ions add to the mean, 4.24 comes from the vibration at 43 cm⁻¹ (kinetic energy 58% Ba and 32% F) and 1.12 from that at 214 cm⁻¹ (63% F and 36% Ni). The polar vibrations' mean frequency, weighted by what each adds and taken over inverse squares, is 61 cm⁻¹.", "Optical vibrations at Γ, without the longitudinal shift, run from 43 to 433 cm⁻¹, and number 33. The lowest one's kinetic energy is 58% Ba and 32% F, and the highest one's 95% F. With the field that a long polar wave brings, the highest frequency in any direction is 451 cm⁻¹, and that vibration's kinetic energy is 74% F and 24% Ni."]}, "run_times": {"this_calculation": ["Our DFT code, BLYP DFPT Γ-point phonons, permittivity and Born charges with their ground state (24 atoms, 48 k-points, 64-point k-mesh for the field's response in a reduced basis, spin-polarised): 55 min on 16 vCPUs (AMD EPYC)."]}}